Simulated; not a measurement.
{"material": "GaN with Mg on 8.33% of the cation sites and Ti on 8.33% of the cation sites, stress-free", "wanted": "its permittivity, stiffness and piezoelectric constants", "series": ["Wurtzites with 4 Mg on cation sites and 4 Ti on cation sites, in a cell of 48 formula units, stress-free: the host changes", "GaN with n Mg on cation sites and n Ti on cation sites, in a cell of 48 formula units, stress-free: the number n changes", "GaN with 4 X on cation sites and 4 Ti on cation sites, in a cell of 48 formula units, stress-free: the element X changes", "GaN with 4 Mg on cation sites and 4 X on cation sites, in a cell of 48 formula units, stress-free: the element X changes"], "method": "Plane-wave PAW DFT in our DFT code, at 0 K, in a neutral periodic cell of 48 formula units, Ga40Mg4Ti4N48, with a smooth cutoff centred at 570 eV (510 in HSE06). Structures were searched with the learned potential PET-MAD, and relaxed on the forces of r²SCAN+rVV10. The cations are in one fixed quasi-random arrangement. The cell's a and c are relaxed, and it keeps its hexagonal shape. Values in r²SCAN, PBEsol, LDA and HSE06 are each relaxed again in that functional, on its own lattice. Gaps are between the last filled and the first empty level on four k-points that include Γ, after a search for lower electronic states. Optical permittivities and Born charges are by perturbation theory, on k-points that our DFT code refines. The ions' harmonic response, the stiffness and the Berry phases are by finite differences on a shifted 2×2×2 k-mesh, and in HSE06 on those four points.", "definitions": "Permittivities are relative and at fixed strain, stiffnesses are at fixed field, and piezoelectric constants are the proper ones. All are those of one domain, with no part from moving walls, hopping defects or a change of phase. Axis 3 is c, from a cation to the anion that it bonds along c, and the tensors are averaged about it. d33f = e33/C33 and e31f = e31 − e33·C13/C33 are a clamped film's, kt² = e33²/(e33² + ε₀·ε33·C33), and the sound speed is the longitudinal one at open circuit. The effective polar frequency is that at which one vibration with all the Born charges' strength would give the ions' part of the permittivity. The shifts are means along axis 3, for a field or a strain along it, and linearity is tested only there. Coordinations are Hoppe's effective ones.", "known_errors": ["Mean errors of r²SCAN+rVV10 against measurements at room temperature, with marks that were set beforehand: undoped wurtzites' stiffness, 5% on 15 values (mark 10%); undoped wurtzites' piezoelectric constants, 17% on 6 values (mark 20%); undoped wurtzites' static permittivity, 8% on 5 values (mark 15%); d33 in wurtzite alloys other than AlScN, 57% on 4 values (mark 30%), which misses; their gain in d33, 37% on 6 changes with doping (mark 50%); wurtzites' optical permittivity, 12% on 11 values (mark 10%) and 37% on 5 changes with doping (mark 50%), which misses.", "For GaN alone, the sizes were off by these amounts: static permittivity +0 to +1% (2 values); stiffness −2 to +5% (5 values); optical permittivity +1% (1 value).", "Most alloys' measured values are films' or resonators', and laboratories differ by up to about half, so that error may not all be the method's. Strained films, GaN's piezoelectric constants and hosts other than AlN, GaN and ZnO weren't checked against measurements.", "Against denser k-meshes, in three alloys, the semilocal permittivities, stiffnesses and e33 moved by 0.2% at most, and the shears' e by under 2%.", "In 8 polar cells VASP, along our DFT code's patterns of shifts, differed on average by 12.6% in the ions' part of ε33, 1.2% in e33 and 0.3% in C33.", "In 12 nitride alloys, the standard deviation between two or three quasi-random arrangements was 0 to 8% in e33, 1 to 12% in d33f and 0 to 5% in ε33."], "phases": {"wurtzite": {"static_permittivity_33": {"r²SCAN+rVV10": 11.87, "r²SCAN": 11.97, "PBEsol": 12.7, "LDA": 12.24, "HSE06": 11.61}, "static_permittivity_11": {"r²SCAN+rVV10": 10.21, "r²SCAN": 10.27, "PBEsol": 10.86, "LDA": 10.49, "HSE06": 9.92}, "optical_permittivity_33": {"r²SCAN+rVV10": 5.85, "r²SCAN": 5.84, "PBEsol": 6.4, "LDA": 6.25, "HSE06": 5.45}, "optical_permittivity_11": {"r²SCAN+rVV10": 5.61, "r²SCAN": 5.6, "PBEsol": 6.11, "LDA": 5.96, "HSE06": 5.25}, "e33_C_per_m2": {"r²SCAN+rVV10": 0.99, "r²SCAN": 0.92, "PBEsol": 0.97, "LDA": 1.05, "HSE06": 0.94}, "e31_C_per_m2": {"r²SCAN+rVV10": -0.43, "r²SCAN": -0.4, "PBEsol": -0.43, "LDA": -0.47, "HSE06": -0.4}, "e15_C_per_m2": {"r²SCAN+rVV10": -0.26, "r²SCAN": -0.24, "PBEsol": -0.26, "LDA": -0.28, "HSE06": -0.24}, "d33_pm_per_V": {"r²SCAN+rVV10": 4.0, "r²SCAN": 3.7, "PBEsol": 4.2, "LDA": 4.3, "HSE06": 3.8}, "d31_pm_per_V": {"r²SCAN+rVV10": -1.8, "r²SCAN": -1.7, "PBEsol": -1.9, "LDA": -2.0, "HSE06": -1.7}, "d15_pm_per_V": {"r²SCAN+rVV10": -3.0, "r²SCAN": -2.7, "PBEsol": -3.1, "LDA": -3.3, "HSE06": -2.7}, "d33f_pm_per_V": {"r²SCAN+rVV10": 2.91, "r²SCAN": 2.71, "PBEsol": 3.02, "LDA": 3.06, "HSE06": 2.75}, "e31f_C_per_m2": {"r²SCAN+rVV10": -0.74, "r²SCAN": -0.67, "PBEsol": -0.73, "LDA": -0.8, "HSE06": -0.68}, "thickness_coupling_kt2_percent": {"r²SCAN+rVV10": 2.7, "r²SCAN": 2.3, "PBEsol": 2.5, "LDA": 2.9, "HSE06": 2.4}, "C33_GPa": {"r²SCAN+rVV10": 341, "r²SCAN": 338, "PBEsol": 321, "LDA": 343, "HSE06": 341}, "C11_GPa": {"r²SCAN+rVV10": 332, "r²SCAN": 330, "PBEsol": 313, "LDA": 332, "HSE06": 336}, "C12_GPa": {"r²SCAN+rVV10": 136, "r²SCAN": 132, "PBEsol": 129, "LDA": 139, "HSE06": 133}, "C13_GPa": {"r²SCAN+rVV10": 105, "r²SCAN": 102, "PBEsol": 100, "LDA": 109, "HSE06": 103}, "C44_GPa": {"r²SCAN+rVV10": 88, "r²SCAN": 88, "PBEsol": 82, "LDA": 86, "HSE06": 91}, "sound_speed_along_c_km_per_s": {"r²SCAN+rVV10": 7.88, "r²SCAN": 7.86, "PBEsol": 7.67, "LDA": 7.82, "HSE06": 7.89}, "gap_eV": {"r²SCAN+rVV10": 2.09, "r²SCAN": 2.1, "PBEsol": 1.8, "LDA": 1.76, "HSE06": 3.08}, "lattice_constants_A": {"r²SCAN+rVV10": [3.204, 5.173], "r²SCAN": [3.211, 5.184], "PBEsol": [3.209, 5.183], "LDA": [3.179, 5.137], "HSE06": [3.211, 5.177]}, "what_explains_them_in_r²SCAN+rVV10": {"c_over_a": 1.615, "mean_u": 0.379, "least_and_most_buckling_of_a_column_A": [0.57, 0.67], "volume_per_cation_site_A3": 23.0, "density_g_per_cm3": 5.641, "by_element": {"Ga": {"coordination": 4.0, "bond_A": 1.945, "bader_charge_e": 1.66, "born_charge_11_33_e": [2.67, 2.81], "shift_against_N_pm_per_MV_per_cm": 0.26, "shift_against_N_pm_per_percent_of_strain": 0.85}, "Mg": {"coordination": 4.0, "bond_A": 2.045, "bader_charge_e": 1.7, "born_charge_11_33_e": [1.86, 2.12], "shift_against_N_pm_per_MV_per_cm": 0.25, "shift_against_N_pm_per_percent_of_strain": 1.21}, "Ti": {"coordination": 4.0, "bond_A": 1.928, "bader_charge_e": 2.04, "born_charge_11_33_e": [3.49, 3.88], "shift_against_N_pm_per_MV_per_cm": 0.26, "shift_against_N_pm_per_percent_of_strain": 1.64}, "N": {"coordination": 3.9, "bond_A": 1.95, "bader_charge_e": -1.7, "born_charge_11_33_e": [-2.67, -2.84]}}, "effective_polar_frequency_11_33_per_cm": [547, 508], "ions'_part_of_the_permittivity_33": {"linear": 6.02, "between fields of ±1 MV/cm": 6.02}, "with_the_ions_clamped": {"e33_C_per_m2": -0.88, "C33_GPa": 430}, "ions'_part_of_e33_C_per_m2": {"linear": 1.87, "between strains of ±0.5%": 1.87}}}}, "changes": {"from": "GaN, stress-free", "the wurtzite phase's static permittivity along c": {"r²SCAN+rVV10": 1.33, "r²SCAN": 1.34, "PBEsol": 1.51, "LDA": 1.54, "HSE06": 1.33, "methods_agree_on_the_sign": "yes"}, "the wurtzite phase's e33, in C/m²": {"r²SCAN+rVV10": 0.2, "r²SCAN": 0.19, "PBEsol": 0.22, "LDA": 0.24, "HSE06": 0.17, "methods_agree_on_the_sign": "yes"}, "the wurtzite phase's d33 with its plane clamped, in pm/V": {"r²SCAN+rVV10": 0.95, "r²SCAN": 0.89, "PBEsol": 1.06, "LDA": 1.08, "HSE06": 0.83, "methods_agree_on_the_sign": "yes"}, "the wurtzite phase's thickness coupling kt², in %": {"r²SCAN+rVV10": 1.1, "r²SCAN": 0.9, "PBEsol": 1.0, "LDA": 1.2, "HSE06": 0.8, "methods_agree_on_the_sign": "yes"}, "the wurtzite phase's C33, in GPa": {"r²SCAN+rVV10": -63, "r²SCAN": -61, "PBEsol": -61, "LDA": -66, "HSE06": -60, "methods_agree_on_the_sign": "yes"}}, "r²SCAN+rVV10_structure_of_the_wurtzite_phase": {"cell_A": [[9.612, 0.0, 0.0], [0.0, 11.099, 0.0], [0.0, 0.0, 10.346]], "fractional_positions": {"Ga": "0.9990 0.9989 0.9988; 0.1674 0.2481 0.9982; 0.0022 0.1646 0.2512; 0.1647 0.4116 0.2514; 0.0008 0.9990 0.5021; 0.1677 0.2462 0.5028; 0.9993 0.1664 0.7506; 0.1659 0.4141 0.7484; 0.0020 0.5001 0.9961; 0.1663 0.7514 0.9966; 0.9998 0.6675 0.2537; 0.1653 0.9203 0.2525; 0.9991 0.5008 0.5044; 0.1608 0.7554 0.5040; 0.0006 0.6681 0.7496; 0.1667 0.9179 0.7510; 0.3342 0.9987 0.9982; 0.5011 0.2511 0.9985; 0.3333 0.1668 0.2510; 0.4990 0.4110 0.2522; 0.4989 0.2450 0.5041; 0.3353 0.1626 0.7507; 0.3333 0.4992 0.9996; 0.4982 0.7512 0.9930; 0.5025 0.9240 0.2535; 0.5037 0.7557 0.5029; 0.4985 0.9168 0.7506; 0.8319 0.2494 0.9959; 0.6648 0.1636 0.2521; 0.6668 0.9989 0.5031; 0.8335 0.2460 0.5025; 0.6651 0.1668 0.7510; 0.8330 0.4172 0.7503; 0.6642 0.4995 0.9933; 0.8354 0.7518 0.9958; 0.8324 0.9217 0.2531; 0.6691 0.4998 0.5041; 0.8359 0.7527 0.5028; 0.6684 0.6682 0.7482; 0.8350 0.9171 0.7513", "Mg": "0.3328 0.0006 0.5004; 0.4999 0.4147 0.7477; 0.3326 0.6681 0.7496; 0.6669 0.0005 0.9964", "Ti": "0.3316 0.6682 0.2444; 0.3314 0.4989 0.4966; 0.8347 0.4149 0.2479; 0.6685 0.6683 0.2480", "N": "0.9991 0.0007 0.1885; 0.1656 0.2496 0.1877; 0.0000 0.1666 0.4390; 0.1631 0.4163 0.4394; 0.9996 0.0022 0.6896; 0.1661 0.2483 0.6907; 0.9995 0.1671 0.9400; 0.1673 0.4159 0.9393; 0.9996 0.4994 0.1899; 0.1650 0.7496 0.1910; 0.9986 0.6643 0.4396; 0.1586 0.9139 0.4358; 0.0000 0.4995 0.6908; 0.1589 0.7542 0.6880; 0.0009 0.6652 0.9406; 0.1655 0.9169 0.9420; 0.3330 0.9998 0.1896; 0.5010 0.2492 0.1896; 0.3326 0.1754 0.4352; 0.5029 0.4175 0.4408; 0.3317 0.9983 0.6965; 0.4995 0.2417 0.6875; 0.3337 0.1670 0.9414; 0.4978 0.4187 0.9478; 0.3316 0.4995 0.1971; 0.5014 0.7497 0.1919; 0.3326 0.6686 0.4323; 0.5074 0.9142 0.4372; 0.3237 0.4962 0.6725; 0.5080 0.7519 0.6861; 0.3317 0.6646 0.9515; 0.4935 0.9124 0.9382; 0.6683 0.0009 0.1941; 0.8340 0.2517 0.1906; 0.6678 0.1669 0.4400; 0.8348 0.4152 0.4337; 0.6689 0.9998 0.6914; 0.8340 0.2515 0.6892; 0.6669 0.1754 0.9371; 0.8344 0.4184 0.9416; 0.6676 0.5003 0.1919; 0.8334 0.7500 0.1905; 0.6696 0.6654 0.4323; 0.8343 0.9166 0.4409; 0.6749 0.5041 0.6872; 0.8347 0.7504 0.6890; 0.6676 0.6668 0.9413; 0.8411 0.9126 0.9370"}}, "run_times": ["one phase's search with PET-MAD, and its r²SCAN+rVV10 relaxations in our DFT code, 2 runs (96 atoms): 119 to 224 s each on 8 vCPUs (AMD EPYC).", "r²SCAN+rVV10 relaxations and responses to fields and strains, for 1 phase, in our DFT code (96 atoms): 104 s on one H200.", "the phases relaxed again in r²SCAN, in our DFT code, with steps from PET-MAD (96 atoms): 72 s on 8 vCPUs (AMD EPYC).", "r²SCAN relaxations and responses to fields and strains, for 1 phase, in our DFT code (96 atoms): 69 s on one H200.", "the phases relaxed again in PBEsol, in our DFT code, with steps from PET-MAD (96 atoms): 46 s on 8 vCPUs (AMD EPYC).", "PBEsol relaxations and responses to fields and strains, for 1 phase, in our DFT code (96 atoms): 63 s on one H200.", "the phases relaxed again in LDA, in our DFT code, with steps from PET-MAD (96 atoms): 53 s on 8 vCPUs (AMD EPYC).", "LDA relaxations and responses to fields and strains, for 1 phase, in our DFT code (96 atoms): 58 s on one H200.", "HSE06 relaxations and responses to fields and strains, for 1 phase, in our DFT code (96 atoms): 189 s on one H200."]}